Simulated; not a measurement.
{"formula": "Ca3Mg2Pd4", "space_group": "C2/m", "property": "Bader charges", "method": {"name": "r²SCAN, with Bader's analysis of the density", "program": "our DFT code", "known_error": "In our tests on over 100 crystals, our DFT code's and VASP's mean charges of an element differed by 0.01 e in the median, and by about 0.3 e at most, in perchlorates, where our DFT code's match a calculation with all the electrons."}, "notes": ["Sites are numbered by element in the order of the structure's list, and are given only where an element's atoms differ by 0.05 e or more.", "A Bader charge is not an oxidation state: in a salt it's usually smaller, and in an alloy it also counts how the atoms share the space.", "Our own script averages the atoms' charges, and gives any maximum of the density on a bond between two like atoms of a non-metal or metalloid to those atoms.", "Electrons between the atoms, as in an electride, count as an atom's unless the density has a maximum there."], "values": {"mean_charges_e": {"Ca": 1.36, "Mg": 1.37, "Pd": -1.7}, "charges_of_unlike_sites_e": {"Ca1": 1.41, "Ca2": 1.34, "Pd1": -1.77, "Pd2": -1.64}, "mean_basin_volumes_Å3": {"Ca": 15.2, "Mg": 8.8, "Pd": 34.1}}, "structure": {"cell": {"a": 10.393, "b": 4.392, "c": 8.818, "beta": 97.94}, "sites": [["Ca", "2a", 0, 0, 0], ["Ca", "4i", 0.3749, 0, 0.6145], ["Mg", "4i", 0.3213, 0, 0.2148], ["Pd", "4i", 0.0881, 0, 0.631], ["Pd", "4i", 0.2771, 0, 0.9093]], "relaxed_in": "r²SCAN", "starting_structure": "a calculated one from the Alexandria database"}, "ground_state": {"method": "r²SCAN", "program": "our DFT code", "energy_above_hull_meV_per_atom": 44, "magnetic_order": "none"}, "run_times": {"this_property": ["Our DFT code, r²SCAN single point with Bader charges (9 atoms, 480 k-points): 13 s on 16 vCPUs (AMD EPYC)."]}}